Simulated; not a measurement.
{"formula": "Ra2RuF8", "space_group": "C2/m", "property": "Mössbauer parameters", "of": {"nucleus": "99Ru"}, "method": {"name": "r²SCAN", "program": "dft", "known_error": "In our tests its isomer shifts missed 11 measured ones by 0.06 mm/s on average, of a range of 1.9."}, "notes": ["The parameters are for atoms at rest. Velocities are for the γ ray of 89.4 keV. The coupling is eQVzz, for the excited level's tabulated quadrupole moment Q of +231 mb (Stone, IAEA, INDC(NDS)-0833, 2021).", "The hyperfine field rests on the calculated magnetic order, leaves out its orbital and dipolar parts, which can be as large, and isn't given as a value. In our tests on two oxides, with parallel spins, it was 0.9 and 2.9 times the measured one.", "The isomer shift is against Ru metal, from the density at the nucleus by a straight line that is fitted to the measured shifts of 11 sites. Four of those are complex ions, which we calculated in salts of our own choice. We haven't compared this nucleus's calculated couplings with measured ones.", "The gradients are those of the magnetic state, whose order, uneven filling of the orbitals or slight distortion can give a site a gradient or an asymmetry that the structure's symmetry forbids.", "The gradient at Ru depends on how its open d shell is filled, which spin–orbit coupling, left out here, can change. In our tests on four salts of Fe with nearly degenerate d orbitals, the splittings were mostly 1.6 to 3 times too large.", "The remaining notes are on the crystal's structure and ground state.", "Nearly all the compounds of Ra from which the hull is built are copies of like elements' compounds, so a missing competing phase is likelier than usual.", "The magnetic orders were compared without spin–orbit coupling, which is strong on Ru, and can change which is lowest.", "r²SCAN can choose the wrong magnetic order, or give one to a crystal that really has none."], "caution": "The crystal's structure or ground state is in some doubt; see the notes after the results.", "values": {"sites": {"Ru": {"isomer_shift_mm_per_s": -0.34, "quadrupole_coupling_mm_per_s": 1.3, "Vzz_1e21_V_per_m2": 16.8, "asymmetry": 0.03, "Vzz_axis": "towards a neighbouring F", "contact_hyperfine_field_T": null}}}, "structure": {"cell": {"a": 10.957, "b": 8.15, "c": 5.064, "beta": 109.93}, "sites": [["Ra", "4i", 0.3338, 0, 0.6398], ["Ru", "2a", 0, 0, 0], ["F", "4i", 0.1039, 0, 0.7739], ["F", "4i", 0.4103, 0, 0.1948], ["F", "8j", 0.1154, 0.1665, 0.2384]], "relaxed_in": "r²SCAN", "starting_structure": "a guess, made by putting other elements into another crystal's structure, with its cell estimated from like compounds, by learned potentials and a fit to DFT's volumes"}, "ground_state": {"method": "r²SCAN", "program": "dft", "energy_above_hull_meV_per_atom": 47, "magnetic_order": "antiferromagnetic", "kind_of_order_is_decided_in_this_method": false}, "notes_on_the_results": {"notes": ["At Ru the calculation gives a contact hyperfine field of size 42.2 T.", "By Löwdin's projections, Ru's d orbitals hold 5.85 electrons, and dxy + dx²−y² − (dxz + dyz)/2 − dz² is +0.69, with z along the axis of Vzz. These counts move charge from anions to cations, so they compare only between sites with like neighbours, and to about 0.03 electron. A positive imbalance makes Vzz more positive, but uneven p orbitals, which aren't counted, often outweigh it.", "The remaining notes are on the crystal's structure and ground state.", "The magnetic order is undecided, since the lowest states are too close to rank with confidence.", "The gap depends on the order: in r²SCAN and on the same k-points, another state, with a net moment of 2.0 μB per formula unit, has a gap that is 0.06 eV narrower.", "Without a U, the gap in r²SCAN of a compound with moments on an open d shell can be several times too narrow."]}, "run_times": {"this_property": ["r²SCAN single point with electric field gradients (22 atoms, 112 k-points, spin-polarised): 64 s on 16 vCPUs (Intel Xeon).", "r²SCAN single point (22 atoms, 112 k-points, spin-polarised): 87 s on 16 vCPUs (Intel Xeon).", "Together these used 40 vCPU-minutes."]}}